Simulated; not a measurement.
{"formula": "AlO(OH)", "space_group": "Pmn2_1", "property": "relaxed structure and ground state", "method": {"name": "rVV10", "program": "VASP 6.6.1", "in_general": "The crystal is relaxed with density functional theory in VASP, a plane-wave PAW code, using rVV10, a nonlocal van der Waals functional, with spin. DFT starts from a learned potential's guess (PET-MAD or PET-OMat) where that lies near the starting structure, and from the starting structure too where the guess goes far. A few collinear magnetic orders are tried wherever a moment survives, and the relaxation keeps the starting symmetry unless such an order lowers it. All this is at 0 K, for perfectly ordered crystals, without zero-point energy, spin–orbit coupling or a Hubbard U. VASP gives the energies, forces and stresses, and our own optimiser moves the atoms and the cell, with the stress corrected for the finite cutoff."}, "values": {"volume_Å3_per_atom": 7.37, "density_g_per_cm3": 3.38, "formation_energy_eV_per_atom": -2.413, "band_gap_eV": 5.42, "least_direct_gap_eV": 5.45, "magnetic_order": "none"}, "structure": {"cell": {"a": 2.871, "b": 4.287, "c": 4.788}, "sites": [["Al", "2a", 0, 0.221, 0], ["O", "2a", 0, -0.0002, 0.3401], ["O", "2a", 0, 0.5031, 0.6438], ["H", "2a", 0, 0.3111, 0.517]], "relaxed_in": "rVV10", "starting_structure": "a measured one from the Crystallography Open Database", "before_relaxation": {"space_group": "Pmn2_1", "cell": {"a": 2.832, "b": 4.224, "c": 4.712}, "sites": [["Al", "2a", 0, 0.2251, 0], ["O", "2a", 0, 0.0013, 0.344], ["O", "2a", 0, 0.5008, 0.647], ["H", "2a", 0, 0.3002, 0.5166]]}}, "measured": ["Measured at an unlisted temperature: a = 2.832 Å, b = 4.224 Å and c = 4.712 Å (Komatsu et al., Physics and Chemistry of Minerals 38, 727, 2011; COD 1544547). That crystal was made under high pressure. The relaxed volume is 4.5% larger. In the measured cell, the relaxed fractional coordinates put every atom within 0.05 Å of its measured place."], "notes_on_the_results": {"notes": ["Relaxed AlO(OH): space group Pmn2_1, 8 atoms in the primitive cell, 7.37 Å³ per atom, 3.38 g/cm³", "Neighbours: Al has 6 O (3 at 1.88, 2 at 1.98 and 1 at 2.09 Å) [AlO₆ octahedron, uneven bonds, angles 84 to 99°]. O1 has 1 H at 1.58 Å on another atom and 3 Al at 1.88 Å. O2 has 1 H at 1.02 Å and 3 Al (2 at 1.98 and 1 at 2.09 Å). H has 1 O at 1.02 Å, and faces 1 O at 1.58 Å (O–H···O 176°). The shortest Al–Al distance is 2.87 Å.", "Formation energy: −2.413 eV per atom, from fcc Al (space group Fm-3m), O₂ molecules and H₂ molecules.", "Magnetism: no moments survive from a start with parallel spins.", "Band gap (rVV10): 5.42 eV, indirect, from the zone-boundary point k = (0, 0.5, 0) to Γ. The least direct gap is 5.45 eV, at Γ. Here k is in the reciprocal axes of the conventional cell."]}, "run_times": {"this_calculation": ["VASP, rVV10 single point, 2 runs (8 atoms): 22 s (90 k-points, spin-polarised, light settings) and 46 s (350 k-points) on 16 vCPUs.", "The learned potential PET-OMat, finite-difference Hessian to precondition DFT's relaxation (8 atoms): 12 s on 4 vCPUs (AMD EPYC).", "VASP, rVV10 relaxation (8 atoms, 90 k-points, 4 steps): 45 s on 16 vCPUs (Intel Xeon).", "VASP, rVV10 single point with band energies (8 atoms, 144 k-points, bands at 193 k-points): 36 s on 16 vCPUs (Intel Xeon).", "Together these used 41 vCPU-minutes."]}}